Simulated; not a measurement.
{"formula": "YTaO4", "space_group": "P2/c", "property": "relaxed structure and ground state", "method": {"name": "revPBE", "program": "dft", "in_general": "The crystal is relaxed with density functional theory in a plane-wave PAW code, using revPBE, a GGA functional, with spin. DFT starts from a learned potential's guess (PET-MAD or PET-OMat) where that lies near the starting structure, and from the starting structure too where the guess goes far. A few collinear magnetic orders are tried wherever a moment survives, and the relaxation keeps the starting symmetry unless such an order lowers it. All this is at 0 K, for perfectly ordered crystals, without zero-point energy, spin–orbit coupling, a Hubbard U or long-range dispersion forces."}, "structure": {"cell": {"a": 5.161, "b": 5.658, "c": 5.348, "beta": 95.94}, "sites": [["Y", "2e", 0, 0.225, 0.25], ["Ta", "2f", 0.5, 0.6876, 0.25], ["O", "4g", 0.2485, 0.0981, 0.6025], ["O", "4g", 0.2752, 0.4243, 1.011]], "relaxed_in": "revPBE", "starting_structure": "a measured one from the Crystallography Open Database", "before_relaxation": {"space_group": "P2/c", "cell": {"a": 5.111, "b": 5.451, "c": 5.298, "beta": 96.45}, "sites": [["Y", "2e", 0, 0.2342, 0.25], ["Ta", "2f", 0.5, 0.6944, 0.25], ["O", "4g", 0.252, 0.084, 0.602], ["O", "4g", 0.268, 0.434, 0.989]]}}, "values": {"volume_Å3_per_atom": 12.94, "density_g_per_cm3": 7.14, "formation_energy_eV_per_atom": -3.099, "band_gap_eV": 4.2, "least_direct_gap_eV": 4.47, "magnetic_order": "none"}, "measured": ["Measured at an unlisted temperature: a = 5.111 Å, b = 5.451 Å, c = 5.298 Å and β = 96.45° (Brixner and Chen, Journal of the Electrochemical Society 130, 2435, 1983; COD 1535553). The relaxed volume is 5.9% larger. In the measured cell, the relaxed fractional coordinates put every atom within 0.13 Å of its measured place."], "notes_on_the_results": {"notes": ["Relaxed YTaO₄: space group P2/c, 12 atoms in the primitive cell, 12.94 Å³ per atom, 7.14 g/cm³", "Neighbours: Y has 8 O (6 at 2.28 to 2.41 and 2 at 2.74 Å). Ta has 6 O (2 at 1.89, 2 at 2.01 and 2 at 2.21 Å). O1 has 1 Ta at 1.89 Å and 2 Y at 2.28 and 2.41 Å. O2 has 2 Ta at 2.01 and 2.21 Å and 2 Y at 2.30 and 2.74 Å. The shortest Ta–Ta distance is 3.41 Å, Y–Ta 3.55 Å and Y–Y 3.69 Å.", "Formation energy: −3.099 eV per atom, from hcp Y (space group P6_3/mmc), bcc Ta (space group Im-3m) and O₂ molecules.", "Magnetism: no moments survive from a start with parallel spins.", "Band gap (revPBE): 4.20 eV, indirect, from Γ to a point near k = (0.32, 0.49, 0.36). The least direct gap is 4.47 eV, at a point near k = (0.28, 0.32, 0.33). Here k is in the reciprocal axes of the conventional cell."]}, "run_times": {"this_calculation": ["revPBE single point, 2 runs (12 atoms): 7 s (72 k-points, spin-polarised) and 22 s (256 k-points) on 4 vCPUs.", "revPBE relaxation (12 atoms, 72 k-points, 9 steps): 19 s on 4 vCPUs (AMD EPYC).", "revPBE single point with band energies, 5 runs (12 atoms, 60 k-points): from 6 s (bands at 17 k-points) to 17 s (bands at 50 k-points) on 4 vCPUs, summing to 57 s.", "Together these used 7.0 vCPU-minutes."]}}